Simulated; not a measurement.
{"series": "A free film of a compound in the phase monoclinic (P2₁/c) with (-101) faces, 10 layers of cations thick, at its crystal's own lattice, bare", "what_changes": "the compound", "about": "These values are gathered from the members' own records, and the series may have further members that aren't given here. A pair of members is compared in the methods that have both. The methods disagree on it if two put it in opposite orders, each by more than any stated margin, and it's otherwise too close to tell if one is within that margin. Signs are counted likewise. A percentage is null where the mean size is within the margin. Agreement between methods doesn't show that they're right.", "quantities": [{"quantity": "the mean surface energy of its two faces, in J/m²", "methods_and_checks": ["Single points, in VASP unless another code is named, on r²SCAN+rVV10 structures that the learned potential PET-MAD searched, at 0 K with static nuclei. One-shot HSE06 is HSE06's energy and levels on r²SCAN+rVV10's orbitals, without self-consistency. r²SCAN+rVV10's bare surface energies, as means over Wulff shapes, against 17 measured on oxides, nearly all by calorimetry on powders: 28% off on average (our mark is 25%), and 7 are too large in size; the changes between them are 79% off (mark 50%), and 37 of 49 go the right way. This missed our marks. The measurements disagree too: monoclinic ZrO2 has 3.45 J/m² by its heat of solution (Radha et al., 2009), and 1.93 by that of adsorbing water (Drazin and Castro, 2015). r²SCAN+rVV10's shifts of the outer atoms, against 18 from diffraction on TiO2, Al2O3, MgO and ZnO: 64% off on average (our mark is 40%), and 12 are too large in size; 16 of 18 have the right sign. This missed our marks. A search with twice the effort, from another seed, found a lower form, by over 0.02 J/m², in 0 of 40 bare films that keep their phase. The largest gain was 0.00 J/m², or 0% of their mean surface energy. The records give the forms so found, but a film with no such start may have missed as much."], "members": [{"member": "HfO2", "r²SCAN+rVV10": 1.85, "r²SCAN": 1.615, "PBEsol": 1.495, "LDA": 1.713, "one-shot HSE06": 1.472}, {"member": "ZrO2", "r²SCAN+rVV10": 1.653, "r²SCAN": 1.464, "PBEsol": 1.34, "LDA": 1.516, "one-shot HSE06": 1.366}, {"member": "Hf0.5Zr0.5O2", "r²SCAN+rVV10": 1.746, "r²SCAN": 1.524, "PBEsol": 1.417, "LDA": 1.628, "one-shot HSE06": 1.403}], "agreement": {"margin": 0.02, "all methods": {"on_each_member's_sign": {"agree": 3, "disagree": 0}, "on_each_pair's_order": {"agree": 3, "disagree": 0}}, "r²SCAN against r²SCAN+rVV10": {"on_each_member's_sign": {"agree": 3, "disagree": 0}, "on_each_pair's_order": {"agree": 3, "disagree": 0}, "mean_difference": -0.215, "mean_absolute_difference_as_percent_of_the_mean_size": 12.3, "mean_absolute_difference_in_changes_between_members_as_percent_of_their_mean_size": 23.4}, "PBEsol against r²SCAN+rVV10": {"on_each_member's_sign": {"agree": 3, "disagree": 0}, "on_each_pair's_order": {"agree": 3, "disagree": 0}, "mean_difference": -0.332, "mean_absolute_difference_as_percent_of_the_mean_size": 19.0, "mean_absolute_difference_in_changes_between_members_as_percent_of_their_mean_size": 21.3}, "LDA against r²SCAN+rVV10": {"on_each_member's_sign": {"agree": 3, "disagree": 0}, "on_each_pair's_order": {"agree": 3, "disagree": 0}, "mean_difference": -0.131, "mean_absolute_difference_as_percent_of_the_mean_size": 7.5, "mean_absolute_difference_in_changes_between_members_as_percent_of_their_mean_size": 9.6}, "one-shot HSE06 against r²SCAN+rVV10": {"on_each_member's_sign": {"agree": 3, "disagree": 0}, "on_each_pair's_order": {"agree": 3, "disagree": 0}, "mean_difference": -0.336, "mean_absolute_difference_as_percent_of_the_mean_size": 19.2, "mean_absolute_difference_in_changes_between_members_as_percent_of_their_mean_size": 46.2}}}, {"quantity": "the film's energy over the compound's usual crystal, in meV per cation", "methods_and_checks": ["Single points, in VASP unless another code is named, on r²SCAN+rVV10 structures that the learned potential PET-MAD searched, at 0 K with static nuclei. One-shot HSE06 is HSE06's energy and levels on r²SCAN+rVV10's orbitals, without self-consistency. r²SCAN+rVV10's bare surface energies, as means over Wulff shapes, against 17 measured on oxides, nearly all by calorimetry on powders: 28% off on average (our mark is 25%), and 7 are too large in size; the changes between them are 79% off (mark 50%), and 37 of 49 go the right way. This missed our marks. The measurements disagree too: monoclinic ZrO2 has 3.45 J/m² by its heat of solution (Radha et al., 2009), and 1.93 by that of adsorbing water (Drazin and Castro, 2015). r²SCAN+rVV10's shifts of the outer atoms, against 18 from diffraction on TiO2, Al2O3, MgO and ZnO: 64% off on average (our mark is 40%), and 12 are too large in size; 16 of 18 have the right sign. This missed our marks. A search with twice the effort, from another seed, found a lower form, by over 0.02 J/m², in 0 of 40 bare films that keep their phase. The largest gain was 0.00 J/m², or 0% of their mean surface energy. The records give the forms so found, but a film with no such start may have missed as much."], "members": [{"member": "HfO2", "r²SCAN+rVV10": 400.6, "r²SCAN": 349.7, "PBEsol": 323.7, "LDA": 370.9, "one-shot HSE06": 318.6}, {"member": "ZrO2", "r²SCAN+rVV10": 364.9, "r²SCAN": 323.2, "PBEsol": 295.9, "LDA": 334.7, "one-shot HSE06": 301.6}, {"member": "Hf0.5Zr0.5O2", "r²SCAN+rVV10": 381.8, "r²SCAN": 333.4, "PBEsol": 309.8, "LDA": 356.0, "one-shot HSE06": 306.7}], "agreement": {"margin": 3.0, "all methods": {"on_each_member's_sign": {"agree": 3, "disagree": 0}, "on_each_pair's_order": {"agree": 3, "disagree": 0}}, "r²SCAN against r²SCAN+rVV10": {"on_each_member's_sign": {"agree": 3, "disagree": 0}, "on_each_pair's_order": {"agree": 3, "disagree": 0}, "mean_difference": -47.0, "mean_absolute_difference_as_percent_of_the_mean_size": 12.3, "mean_absolute_difference_in_changes_between_members_as_percent_of_their_mean_size": 25.8}, "PBEsol against r²SCAN+rVV10": {"on_each_member's_sign": {"agree": 3, "disagree": 0}, "on_each_pair's_order": {"agree": 3, "disagree": 0}, "mean_difference": -72.6, "mean_absolute_difference_as_percent_of_the_mean_size": 19.0, "mean_absolute_difference_in_changes_between_members_as_percent_of_their_mean_size": 22.1}, "LDA against r²SCAN+rVV10": {"on_each_member's_sign": {"agree": 3, "disagree": 0}, "on_each_pair's_order": {"agree": 3, "disagree": 0}, "mean_difference": -28.6, "mean_absolute_difference_as_percent_of_the_mean_size": 7.5, "mean_absolute_difference_in_changes_between_members_as_percent_of_their_mean_size": 12.3}, "one-shot HSE06 against r²SCAN+rVV10": {"on_each_member's_sign": {"agree": 3, "disagree": 0}, "on_each_pair's_order": {"agree": 3, "disagree": 0}, "mean_difference": -73.5, "mean_absolute_difference_as_percent_of_the_mean_size": 19.2, "mean_absolute_difference_in_changes_between_members_as_percent_of_their_mean_size": 52.4}}}, {"quantity": "the film's gap, in eV", "methods_and_checks": ["Single points, in VASP unless another code is named, on r²SCAN+rVV10 structures that the learned potential PET-MAD searched, at 0 K with static nuclei. One-shot HSE06 is HSE06's energy and levels on r²SCAN+rVV10's orbitals, without self-consistency. The crystals' ionisation energies in HSE06, one-shot or self-consistent, against 9 from photoemission on oxides and GaN: 7% off on average (our mark is 10%), and 3 are too large in size; the changes between them are 71% off (mark 50%), and 24 of 27 go the right way. This missed our marks. A search with twice the effort, from another seed, found a lower form, by over 0.02 J/m², in 0 of 40 bare films that keep their phase. The largest gain was 0.00 J/m², or 0% of their mean surface energy. The records give the forms so found, but a film with no such start may have missed as much. One-shot gaps are wider than self-consistent ones by 10% in TiO2, 32% in CeO2, and within 5% of them in our other compounds that had both."], "members": [{"member": "HfO2", "r²SCAN+rVV10": 4.51, "one-shot HSE06": 5.74}, {"member": "ZrO2", "r²SCAN+rVV10": 4.27, "one-shot HSE06": 5.46}, {"member": "Hf0.5Zr0.5O2", "r²SCAN+rVV10": 4.36, "one-shot HSE06": 5.59}], "agreement": {"margin": 0.05, "one-shot HSE06 against r²SCAN+rVV10": {"on_each_member's_sign": {"agree": 3, "disagree": 0}, "on_each_pair's_order": {"agree": 3, "disagree": 0}, "mean_difference": 1.22, "mean_absolute_difference_as_percent_of_the_mean_size": 27.8, "mean_absolute_difference_in_changes_between_members_as_percent_of_their_mean_size": 16.7}}}, {"quantity": "the crystal's ionisation energy through the film's faces, as their mean, in eV", "methods_and_checks": ["Single points, in VASP unless another code is named, on r²SCAN+rVV10 structures that the learned potential PET-MAD searched, at 0 K with static nuclei. One-shot HSE06 is HSE06's energy and levels on r²SCAN+rVV10's orbitals, without self-consistency. The crystals' ionisation energies in HSE06, one-shot or self-consistent, against 9 from photoemission on oxides and GaN: 7% off on average (our mark is 10%), and 3 are too large in size; the changes between them are 71% off (mark 50%), and 24 of 27 go the right way. This missed our marks. A search with twice the effort, from another seed, found a lower form, by over 0.02 J/m², in 0 of 40 bare films that keep their phase. The largest gain was 0.00 J/m², or 0% of their mean surface energy. The records give the forms so found, but a film with no such start may have missed as much. One-shot gaps are wider than self-consistent ones by 10% in TiO2, 32% in CeO2, and within 5% of them in our other compounds that had both."], "members": [{"member": "HfO2", "r²SCAN+rVV10": 7.0, "one-shot HSE06": 7.73}, {"member": "ZrO2", "r²SCAN+rVV10": 6.56, "one-shot HSE06": 7.29}, {"member": "Hf0.5Zr0.5O2", "r²SCAN+rVV10": 6.89, "one-shot HSE06": 7.62}], "agreement": {"margin": 0.05, "one-shot HSE06 against r²SCAN+rVV10": {"on_each_member's_sign": {"agree": 3, "disagree": 0}, "on_each_pair's_order": {"agree": 3, "disagree": 0}, "mean_difference": 0.73, "mean_absolute_difference_as_percent_of_the_mean_size": 10.7, "mean_absolute_difference_in_changes_between_members_as_percent_of_their_mean_size": 0.0}}}, {"quantity": "the mean surface stress, in N/m", "methods_and_checks": ["Single points, in VASP unless another code is named, on r²SCAN+rVV10 structures that the learned potential PET-MAD searched, at 0 K with static nuclei. One-shot HSE06 is HSE06's energy and levels on r²SCAN+rVV10's orbitals, without self-consistency. It hasn't been checked against measurements. A search with twice the effort, from another seed, found a lower form, by over 0.02 J/m², in 0 of 40 bare films that keep their phase. The largest gain was 0.00 J/m², or 0% of their mean surface energy. The records give the forms so found, but a film with no such start may have missed as much."], "members": [{"member": "HfO2", "r²SCAN+rVV10": 1.65}, {"member": "ZrO2", "r²SCAN+rVV10": -0.94}, {"member": "Hf0.5Zr0.5O2", "r²SCAN+rVV10": 1.26}]}]}